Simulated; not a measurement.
{"formula": "GeSbTe", "space_group": "Pnna", "property": "large polarons", "method": {"name": "r²SCAN+rVV10, by Fröhlich's model and Feynman's solution of it, from the band masses, the Born charges and the vibrations at Γ, with the response to a field in r²SCAN", "program": "dft", "known_error": "In our tests on six simple semiconductors and halides, the electrons' coupling lay within 20% of the value that follows from measurements in five (listed by Devreese, arXiv:cond-mat/0004497) and was half of it in CuCl (whose measured phonon we took from memory), and holes, edges of d or f bands and compounds of Pb, Bi or Po weren't tested."}, "notes": ["Spin–orbit coupling is left out. Where an edge is made of the levels of Sb or Te, other than s levels, it can change that carrier's mass severalfold, and the other values change with the mass.", "Masses are in electron masses, at the polar phonons' energy from each band edge, and α is the Fröhlich coupling. The model leaves out short-range forces, which can trap a carrier whatever its α.", "Here k is in the reciprocal vectors of the cell that is given.", "The remaining notes are on the crystal's structure and ground state.", "Without spin–orbit coupling, a narrow gap in r²SCAN+rVV10 of a compound of Sb, Te, Hg or Tl can be too wide as well as too narrow."], "caution": "Some of these results are doubtful; see the notes after them.", "structure": {"cell": {"a": 5.562, "b": 11.08, "c": 12.623}, "sites": [["Ge", "4c", 0.25, 0, 0.2396], ["Ge", "4d", 0.708, 0.25, 0.25], ["Sb", "8e", 0.0694, 0.5924, 0.8757], ["Te", "8e", 0.0684, 0.653, 0.3924]], "relaxed_in": "r²SCAN+rVV10", "starting_structure": "a guess, made by putting other elements into a known structure and scaling its cell"}, "values": {"electron_frohlich_coupling": null, "electron_polaron_binding_meV": null, "electron_polaron_mass_m_e": null, "hole_frohlich_coupling": null, "hole_polaron_binding_meV": null, "hole_polaron_mass_m_e": null, "mean_longitudinal_polar_phonon_meV": null}, "ground_state": {"method": "r²SCAN+rVV10", "program": "dft", "energy_above_hull_meV_per_atom": 63, "magnetic_order": "none"}, "notes_on_the_results": {"notes": ["A polar vibration is so soft that the coupling depends on small errors in the forces. The lowest polar one lies at 27 cm⁻¹, and its kinetic energy is 56% Te and 34% Sb. Adding (2.5 meV)² to the square of each vibration's energy changes the coupling by more than our limit of 8%.", "ε∞ is 12.83 and ε₀ is 15.4, and 1/ε∞ − 1/ε₀, as a mean over directions, is 0.0126. The longitudinal polar modes that screen most lie between 3 and 26 meV. One mean stands for them only roughly. Of all this, only ε∞ counts as a value.", "Electrons, at Γ: the conductivity mass is 0.40, and α uses ⟨√m⟩² = 0.46. Summed over the polar modes, α is 0.41, and with a mean phonon of 8 meV the length √(ħ/2mω) is 32.6 Å. The polaron is bound by 3.2 meV, and its mass is 0.43. By direction and band, the masses run from about 0.23 to 1.7 or more, so one mass stands for them only roughly. Another valley at a point near k = (0.25, 0.37, 0.5), 0.05 eV further from the gap, is left out. None of these numbers for the electrons counts as a value, since they rest on that soft vibration.", "Holes, at a point near k = (0.28, 0.32, 0.5): the conductivity mass is 0.61, and α uses ⟨√m⟩² = 0.76. Summed over the polar modes, α is 0.52, and with a mean phonon of 8 meV the length √(ħ/2mω) is 25.2 Å. The polaron is bound by 4.1 meV, and its mass is 0.68. With the band's anisotropy, the coupling is taken to add to the polaron's mass as α = 0.64 would in a round band. By direction and band, the masses run from about 0.39 to 5.1 or more, so one mass stands for them only roughly. None of these numbers for the holes counts as a value, since they rest on that soft vibration.", "With so narrow a calculated gap, ε∞ and a light band's mass can be far off, and the polarons' values with them."]}, "run_times": {"this_property": ["r²SCAN+rVV10 finite-difference Γ-point phonons with their ground state (24 atoms, 36 k-points): 12 min on 16 vCPUs (Intel Xeon).", "r²SCAN DFPT permittivity and Born charges with their ground state (24 atoms, 36 k-points, further k-points of its own for the field's response): 3.6 min on 16 vCPUs (Intel Xeon).", "r²SCAN+rVV10 single point with band energies, 6 runs (24 atoms, 36 k-points): from 15 s (bands at 7 k-points) to 2.9 min (bands at 197 k-points) on 16 vCPUs (Intel Xeon), summing to 5.0 min.", "Together these used 5.5 vCPU-hours."]}}